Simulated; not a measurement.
{"formula": "Zr6C2O3N", "space_group": "C2/m", "property": "optical response and colour of a metal", "method": {"name": "r²SCAN", "program": "dft", "known_error": "In our tests on 21 metals, its reflectance near 633 nm missed the measured one by 4 percentage points in the median, but by 19 to 28 in copper, TiN and AuAl₂, and in an earlier test by 38 in VN."}, "notes": ["The spectrum is that of independent particles, without local fields or spin–orbit coupling. The free electrons' damping isn't calculated, but taken as 0.1 eV. The transitions between bands are smeared by 0.1 eV, and their lifetimes, which would smooth peaks and dips, are left out.", "A reflectance is a flat surface's at normal incidence, and the colour is that of its mirror reflection in daylight. They and ε are means over polarisations. The film is free-standing and has that mean ε, and the sunlight is AM1.5G. The sphere is far smaller than the wavelength, and a value for a range is a mean over photon energy.", "The lowest plasmon is taken as the first energy at which ε₁ rises through zero with an ε₂ under 2, or under 5 if that zero is sharp. The strongest peak of energy loss can lie far higher. Over 8 eV ε₁ often grazes zero, so the plasmon can be many eV wide, and another zero could have counted. Its energy hasn't been tested against measurement."], "values": {"unscreened_plasma_energy_of_free_electrons_eV": 5.91, "least_unscreened_plasma_energy_over_polarisations_eV": 3.63, "polarisation_of_plasmon_and_onset": "in the direction in which the crystal conducts best", "lowest_plasmon_eV": 16.05, "interband_onset_eV": null, "reflectance_percent": {"450 nm": 61, "550 nm": 69, "633 nm": 72, "650 nm": 73}, "permittivity_at_633_nm": {"ε1": -5.1, "ε2": 15}, "interband_ε2": {"0.5 eV": 53, "0.75 eV": 26, "1 eV": 11, "1.25 eV": 6.8, "1.5 eV": 7.6, "2 eV": 14, "3 eV": 4.4, "5 eV": 2.9}, "plasmonic_quality_−ε1/ε2_at_633_nm": 0.34, "colour_CIELAB": {"L*": 87, "a*": -2, "b*": 7, "C*": 7}, "sunlight_absorbed_by_an_opaque_piece_percent": 29, "daylight_through_a_10_nm_film_percent": 31, "width_of_hyperbolic_range_eV": 0.6, "absorption_of_a_small_sphere_in_water_um2_per_um3": {"400 to 700 nm": 38, "700 to 1350 nm": 2.7}, "mean_interband_ε2_from_800_to_2500_nm": 18}, "structure": {"cell": {"a": 5.663, "b": 9.807, "c": 5.715, "beta": 109.3}, "sites": [["Zr", "4i", 0.241, 0, 0.2286], ["Zr", "8j", 0.2443, 0.3321, 0.2294], ["C", "4g", 0, 0.1666, 0], ["O", "2c", 0, 0, 0.5], ["O", "4h", 0, 0.332, 0.5], ["N", "2b", 0, 0.5, 0]], "relaxed_in": "r²SCAN", "starting_structure": "a calculated one from the Alexandria database"}, "ground_state": {"method": "r²SCAN", "program": "dft", "energy_above_hull_meV_per_atom": 66, "magnetic_order": "none"}, "notes_on_the_results": {"notes": ["The free electrons' plasma energy is 5.91 eV (6.8 along a, 6.7 along b and 3.6 perpendicular to the ab plane). The plasmon is given for light polarised in the direction in which the crystal conducts best. That polarisation's ε₁ first rises through zero at 3.47 eV, but with an ε₂ of 2.2 that is too damped to count as a plasmon. With such a loss a zero counts only if its width is under a fifth of its energy, and this one's width is 0.82 eV. The lowest zero that is sharp, or has little loss, is the plasmon at 16.05 eV.", "Up to 8 eV, the mean ε₂ of the transitions between bands has a local peak of 14 at 2.0 eV. For light polarised in the direction in which the crystal conducts best, the ε₂ of the transitions between bands is already over 1 at 0.3 eV, the lowest energy that is looked at, so no onset is given. A clear window, in which it stays under 1 just above the plasmon, is looked for only where the plasmon lies under 5 eV.", "At 633 nm, by axis, ε is −12 + 6.0i along b, −12 + 6.0i along a and 8.5 + 33i perpendicular to the ab plane. Depending on the polarisation, the reflectance runs from 58 to 79%, a contrast of 21 points.", "Between 0.5 and 5 eV, a small sphere of it in water absorbs with its most prominent peak at 3.02 eV, where its cross-section for each volume is 84 μm² per μm³ and ε is −2.6 + 2.8i for the polarisation that absorbs most. The sphere's plasmon needs ε₁ near −3.5 and a small ε₂.", "From 1.05 eV to 1.65 eV the crystal is hyperbolic: ε₁ is negative for one polarisation and positive for another, and in both larger in size than ε₂. The loss matters least at 1.36 eV, where ε is −32 + 8.1i along a and 18 + 5.8i perpendicular to the ab plane. Its lower end is set by the positive ε₁, and just beyond it ε is 4.7 + 5.2i perpendicular to the ab plane. Its upper end is set by the positive ε₁, and just beyond it ε is 25 + 26i perpendicular to the ab plane."]}, "run_times": {"this_property": ["r²SCAN single point with independent-particle optics (12 atoms, 448 k-points, 132 bands, k·p interpolation between the k-points): 52 s on 16 vCPUs (AMD EPYC)."]}}